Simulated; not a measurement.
{"reaction": "[Ca(C₂H₇O₇P₂)(H₂O)₅]⁺ ⇌ [Ca(C₂H₆O₇P₂)(H₂O)₅] + H⁺", "what": "Loss of a proton from Ca(II) with 1 × 1-hydroxyethane-1,1-diphosphonate, at a net charge of +1", "ligand": {"name": "1-hydroxyethane-1,1-diphosphonate", "as_a_neutral_molecule": "C₂H₈O₇P₂", "SMILES_without_its_movable_protons,_and_with_its_donors_numbered": "[O-:1]P([O-:2])(=[O:3])C(C)([O-:7])P([O-:4])([O-:5])=[O:6]"}, "about": "An equilibrium in water at 25 °C and infinite dilution, of the sort that decides what wet etches, cleans and polishes dissolve and keep in solution. A complex here has one central atom, and is given in its lowest form found, with whatever number of bound waters that has. Ions and ligands are crossed to fill series, so many of these species would really precipitate, polymerise or react further, or form too slowly to be seen, and none of that is considered.", "series": ["Loss of a proton from M(II) with 1 × 1-hydroxyethane-1,1-diphosphonate, at a net charge of +1", "Loss of a proton from Ca(II) with 1 × L, at a net charge of +1", "Loss of a proton from Ca(II) with n × 1-hydroxyethane-1,1-diphosphonate, at a net charge of +3 − 2n", "Loss of a proton from Ca(II) with 1 × 1-hydroxyethane-1,1-diphosphonate, at a net charge of q"], "method": {"solvent": "There are two models of the water, both inside a continuum. The fuller one gives each solute 12 explicit outer waters, beyond any that are bound to its centre. The other has no outer waters. The continuum has no hydrogen bonds, and hydrates small or highly charged ions too weakly, so without outer waters a reaction that neutralises charge is often too favourable by many powers of ten.", "structures": "The learned potential OrbMol-v2, with a cheap continuum and corrections from DFT, searched the number of bound waters, the donors, the protons' places, the shape and the conformation. The lowest forms were then relaxed in B3LYP-D4 by PySCF, in C-PCM water with SMD's radii, with def2-SVP on H to F, def2-TZVP on heavier atoms (less the main groups' f functions), and diffuse functions on N, chalcogens and halogens. They were ranked by their free energy in ωB97M-V, the main method, less 8 kJ/mol for each bound water, which is our estimate of its gain from outer waters. The lowest was given outer waters, as were any close second and any likely form with one or two more bound waters, which may last only among outer ones. The lowest of those was then taken, by that method and the potential's vibrations, or by DFT's own where those were in doubt. It's used in every method. The model with no outer waters uses the form from which that cluster was begun, which needn't be its own lowest. Except under its clusters, a species is described below as it is with no outer waters.", "outer_waters": "The learned potential searched about 250 arrangements of the outer waters on that form, and B3LYP-D4 relaxed the whole of the likeliest cluster in which the solute keeps its protons and ligands. Its vibrations are from one-sided differences of DFT's forces, less the potential's estimate of their anharmonic error. A solute X has the chemical potential of X(H₂O)₁₂, less that of (H₂O)₁₂ at a twelfth of the liquid's concentration. One minimum so stands for the liquid's many arrangements. Bound waters may come off as it relaxes, which leaves more than 12 outer ones, and those further ones are subtracted at water's own chemical potential. The solute's conformation isn't searched again among the waters, so it may keep an inner hydrogen bond that they would really open. A free ligand, or an ion with only water's ligands, usually has the mean of two or three independent searches. Any CCSD(T) value with outer waters is ωB97M-V's, plus what CCSD(T) changes in the reaction without them, in which each proton is for this counted as H₃O⁺ less H₂O. There is none if a species has another form among the waters.", "free_energies": "All methods share the terms for nuclear motion: a rigid rotor with B3LYP-D4's unscaled harmonic vibrations, from differences of its forces, with Grimme's free-rotor entropy for modes under about 100 cm⁻¹. Small imaginary wavenumbers, which waters' nearly free turns often give, count as real. The terms include the spin's multiplicity and the symmetry number, which for a complex and its clusters is that of its donors on the nearest ideal polyhedron, halved if it's chiral and its ligand isn't. A linear complex has the whole molecule's, if that is larger. Other forms, conformers and orbital degeneracy aren't counted. Solutes are at 1 mol/L, and water is the pure liquid.", "energies": "Final energies are single points by PySCF, in the def2-TZVPD basis with density fitting, in SMD's continuum of water at 25 °C, with SMD18's radii for Br and I and at least 2 Å for each metal. Elements past Kr have def2's scalar-relativistic core potentials, and there is no other relativity, no spin–orbit coupling and no counterpoise correction. The second continuum is C-PCM, with 1.2 times the van der Waals radii (1.32 Å for H, and at least 2.4 Å for metals) and no surface tensions. The values in a vacuum are on the same structures. There most ions with two or more negative charges don't bind their last electrons, which only the basis holds in. ωB97M-V was repeated in def2-QZVPPD, as a check of the basis. Psi4 repeated ωB97M-V as a second code, with PCMSolver's IEF-PCM on the same spheres, in the median of five tilings. It began from PySCF's orbitals in a small basis, and took from PySCF SMD's surface tensions and any core potentials' integrals.", "water": "With outer waters, a water molecule's chemical potential is the step from (H₂O)₁₂ to (H₂O)₁₃, by the means of about 16 searches of each. Without them, it's that of one molecule in the continuum, at 55.34 mol/L.", "protons": "With outer waters, the proton's chemical potential is calculated, as the step from (H₂O)₁₂ to H⁺(H₂O)₁₂. Without them it isn't calculated: its hydration free energy is −1112.5 kJ/mol, which Tissandier and colleagues derived from measurements (as given by Kelly, Cramer and Truhlar, J. Phys. Chem. B 111, 408).", "properties": "Charges, spins and Wiberg's bond orders are of ωB97M-V's orbitals in SMD, in intrinsic atomic orbitals that are built on the free atoms' Hartree–Fock orbitals. The frontier levels are that calculation's too, where the lowest empty one is often a diffuse state, and the dipole is about the centre of mass.", "tests": "Of 464 species that were searched again with twice the starts, 13 came out over 14 kJ/mol lower with outer waters, which is 2.5 powers of ten in a constant, and 13 as much higher. The largest fall was 25 kJ/mol. Of 925 searches of outer waters on ions that had several, 1 ended over 25 kJ/mol above their middle one, or the lower of two. Such a stray is left out, but wouldn't be noticed in a complex with a ligand, which nearly always has only one. In 189 reactions with no outer waters, ωB97M-V/def2-QZVPPD was 2.9 kJ/mol from the main method on average (4.2% of their free energies' mean size). In 189 reactions with no outer waters, ωB97M-V by Psi4 was 0.9 kJ/mol from the main method on average (1.3% of their free energies' mean size).", "runs": "The runs below include those on rival forms, whose warnings needn't apply to the forms that are used."}, "results": [{"model": "with 12 outer waters", "equation": "[Ca(C₂H₇O₇P₂)(H₂O)₅]⁺ ⇌ [Ca(C₂H₆O₇P₂)(H₂O)₅] + H⁺", "known_error": "Against 183 pKa values of complexes and oxoacids that were measured, or follow from measured constants, ωB97M-V's values with 12 outer waters were 1.6 powers of ten off on average (26% of their mean size), with a mean error of −0.3. The other methods' average misses were: PBE0-D3(BJ) 2.2, r²SCAN-D4 2.6, CCSD(T) 2.1 (on 81). Between like-charged cases that differ only in the ion or the ligand, the 1548 changes were off by 55% of their measured mean size, and 90% of the 1221 of a power of ten or more had the right sign. Within one oxidation state, the 563 changes were off by 80% of their measured mean size, and 85% of the 362 of a power of ten or more had the right sign. The check of ωB97M-V, whose marks were 2 powers of ten, 50% and 85%, was missed. For the 50 with this case's charges, the mean error was −0.1, with a standard deviation of 2.5. For the 6 with this ion, the mean error was −1.4, with a standard deviation of 2.6. For the 4 with this ligand, the mean error was +0.4.", "scatter": "Independent searches of one solute's outer waters scatter by about 6 kJ/mol, which here is a standard deviation of about 1.4 in the value.", "pKa": {"ωB97M-V": 1.2, "PBE0-D3(BJ)": 0.4, "r²SCAN-D4": 0.4}, "agreement": "The 3 methods agree in sign, and span 0.8, or 67% of ωB97M-V's value. They share the structures and the model of the water, whose errors aren't in that spread."}, {"model": "with no outer waters", "equation": "[Ca(C₂H₇O₇P₂)(H₂O)₅]⁺ ⇌ [Ca(C₂H₆O₇P₂)(H₂O)₅] + H⁺", "known_error": "Against 184 pKa values of complexes and oxoacids that were measured, or follow from measured constants, ωB97M-V's values with no outer waters were 3.7 powers of ten off on average (61% of their mean size), with a mean error of −1.6. The other methods' average misses were: PBE0-D3(BJ) 3.7, r²SCAN-D4 3.6, LC-ωPBE-D3(BJ) 3.8, CCSD(T) 4.3 (on 98). Between like-charged cases that differ only in the ion or the ligand, the 1583 changes were off by 91% of their measured mean size, and 87% of the 1256 of a power of ten or more had the right sign. Within one oxidation state, the 564 changes were off by 118% of their measured mean size, and 85% of the 363 of a power of ten or more had the right sign. The check of ωB97M-V, whose marks were 2 powers of ten, 50% and 85%, was missed. For the 50 with this case's charges, the mean error was −2.6, with a standard deviation of 3.1. For the 6 with this ion, the mean error was −0.5, with a standard deviation of 2.7. For the 4 with this ligand, the mean error was +0.4.", "pKa": {"ωB97M-V": -1.4, "PBE0-D3(BJ)": 1.3, "r²SCAN-D4": 0.1, "LC-ωPBE-D3(BJ)": 1.3}, "agreement": "The 4 methods differ in sign, and span 2.7, or 193% of ωB97M-V's value. They share the structures and the model of the water, whose errors aren't in that spread.", "in_another_continuum": {"ωB97M-V in C-PCM": -0.2}, "repeats": {"ωB97M-V": -1.4, "ωB97M-V/def2-QZVPPD": -0.67, "ωB97M-V by Psi4": -1.69}}], "free_energy's_parts_kJ_per_mol": {"ωB97M-V energy in a vacuum": 1158.8, "ωB97M-V SMD solvation": -14.1, "the protons' cited hydration": -1112.5, "B3LYP-D4 nuclear motion, with spin and symmetry": -40.1, "total with no outer waters": -8.0, "ωB97M-V change to the model with outer waters": 15.0, "total with 12 outer waters": 7.0}, "species": [{"species": "[Ca(C₂H₇O₇P₂)(H₂O)₅]⁺", "spin": "singlet", "coordination_number": 7, "shape": "distorted pentagonal bipyramidal", "opposite_each_other": ["H₂O and H₂O", "H₂O and phosphoryl O of C₂H₇O₇P₂"], "bonds_to_the_centre": [{"donor": "phosphoryl O of C₂H₇O₇P₂", "B3LYP-D4_lengths_Å": [2.365, 2.382], "ωB97M-V_bond_orders": [0.07, 0.07]}, {"donor": "H₂O", "B3LYP-D4_lengths_Å": [2.409, 2.435, 2.437, 2.44, 2.459], "ωB97M-V_bond_orders": [0.06, 0.06, 0.06, 0.06, 0.06]}], "ωB97M-V_charges_e": {"Ca": 1.76, "C₂H₇O₇P₂": -0.85, "H₂O, on average": 0.02}, "the_ligands'_movable_protons_are_on": {"phosphoryl O": 3, "alcohol O": 1}, "most_positive_proton": {"on": "O", "ωB97M-V_charge_e": 0.449, "B3LYP-D4_bond_length_Å": 0.974}, "ωB97M-V_levels_eV": {"highest filled": -9.961, "lowest empty": 0.432}, "ωB97M-V_dipole_D": 16.42, "ωB97M-V_SMD_solvation_energy_kJ_per_mol": -356.8, "B3LYP-D4_zero_point_energy_kJ_per_mol": 624.1, "symmetry_number": 1, "searched": {"relaxations by the learned potential": 308, "constitutions ranked by DFT": 32, "forms that DFT began to relax": 9}, "other_forms": [{"form": "[Ca(C₂H₇O₇P₂)(H₂O)₆]⁺", "spin": "singlet", "shape": "capped trigonal prismatic", "donors": {"phosphoryl O of C₂H₇O₇P₂": 1, "H₂O": 6}, "the_ligands'_movable_protons_are_on": {"phosphoryl O": 3, "alcohol O": 1}, "free_energy_above_it_with_no_outer_waters_kJ_per_mol": {"ωB97M-V": 13.7, "PBE0-D3(BJ)": 7.8, "r²SCAN-D4": 8.5, "LC-ωPBE-D3(BJ)": 14.8}}, {"form": "[Ca(C₂H₇O₇P₂)(H₂O)₄]⁺", "spin": "singlet", "shape": "octahedral", "donors": {"phosphoryl O of C₂H₇O₇P₂": 2, "H₂O": 4}, "the_ligands'_movable_protons_are_on": {"phosphoryl O": 3, "alcohol O": 1}, "free_energy_above_it_with_no_outer_waters_kJ_per_mol": {"ωB97M-V": 8.7, "PBE0-D3(BJ)": 3.1, "r²SCAN-D4": 11.0, "LC-ωPBE-D3(BJ)": 2.4}}], "B3LYP-D4_harmonic_wavenumbers_cm⁻¹": "21 36 49 58 71 80 82 86 103 111 120 127 132 141 147 154 156 174 176 184 186 195 202 204 208 212 213 221 223 231 246 258 267 275 284 289 296 299 315 334 360 383 392 395 401 407 426 430 444 475 494 508 532 625 698 753 782 854 887 893 943 986 1009 1047 1076 1112 1144 1155 1192 1208 1330 1386 1432 1447 1567 1582 1586 1589 1600 3047 3131 3166 3293 3493 3729 3747 3753 3767 3770 3770 3771 3820 3843 3848 3849 3853", "B3LYP-D4_atoms_Å": "Ca 0.000 0.000 0.000; O 1.207 0.368 -2.020; P 1.972 -0.655 -2.806; O 2.653 0.114 -4.034; O 1.218 -1.882 -3.270; C 3.388 -1.292 -1.782; C 4.180 -0.170 -1.118; O 4.287 -2.044 -2.598; P 2.631 -2.393 -0.516; O 1.661 -1.650 0.336; O 2.033 -3.609 -1.324; O 3.767 -3.133 0.293; H 3.544 0.410 -0.438; H 5.021 -0.591 -0.548; H 4.581 0.504 -1.889; O 1.472 1.881 0.475; O 0.113 0.269 2.423; O -2.061 -0.869 0.969; O -1.492 1.765 -0.681; O -0.979 -1.613 -1.577; H -2.402 1.598 -0.971; H 1.908 2.307 -0.278; H -2.485 -0.496 1.757; H -1.334 -2.453 -1.250; H 0.934 0.544 2.859; H 3.812 -2.732 -3.092; H -2.787 -1.198 0.418; H -0.300 -0.361 3.033; H 1.567 -3.270 -2.137; H 1.280 2.594 1.103; H 3.050 -0.463 -4.709; H -0.337 -1.852 -2.282; H -1.187 2.515 -1.215; H 4.150 -2.623 1.029", "forms_compared_with_outer_waters": {"about": "Each is from its own search, and as DFT left it. Their free energies are by ωB97M-V and the learned potential's vibrations, and are unsure by about 10 kJ/mol. ", "forms": [{"form": "[Ca(C₂H₇O₇P₂)(H₂O)₅]⁺", "spin": "singlet", "shape": "capped trigonal prismatic", "donors": {"phosphoryl O of C₂H₇O₇P₂": 2, "H₂O": 5}, "the_ligands'_movable_protons_are_on": {"phosphoryl O": 3, "alcohol O": 1}, "free_energy_kJ_per_mol": 0}, {"form": "[Ca(C₂H₇O₇P₂)(H₂O)₇]⁺", "spin": "singlet", "shape": "square antiprismatic", "donors": {"phosphoryl O of C₂H₇O₇P₂": 1, "H₂O": 7}, "the_ligands'_movable_protons_are_on": {"phosphoryl O": 3, "alcohol O": 1}, "free_energy_kJ_per_mol": 8}, {"form": "[Ca(C₂H₇O₇P₂)(H₂O)₆]⁺", "spin": "singlet", "shape": "square antiprismatic", "donors": {"phosphoryl O of C₂H₇O₇P₂": 2, "H₂O": 6}, "the_ligands'_movable_protons_are_on": {"phosphoryl O": 3, "alcohol O": 1}, "free_energy_kJ_per_mol": 31}]}, "its_clusters_with_outer_waters": [{"hydrogen_bonds_given_to_the_outer_waters": 12, "hydrogen_bonds_taken_from_them": 5, "ωB97M-V_charge_on_them_e": 0.56, "B3LYP-D4_bonds_to_the_centre_Å": {"phosphoryl O of C₂H₇O₇P₂": [2.338, 2.387], "H₂O": [2.425, 2.428, 2.445, 2.488, 2.504]}, "ωB97M-V_chemical_potential_less_that_with_no_outer_waters_kJ_per_mol": -37.0}], "the_first_cluster's_B3LYP-D4_atoms_Å": "Ca 0.000 0.000 0.000; O 1.234 0.125 -2.039; P 1.921 -1.025 -2.736; O 2.658 -0.433 -4.011; O 1.041 -2.198 -3.104; C 3.310 -1.630 -1.648; C 4.117 -0.431 -1.140; O 4.203 -2.473 -2.370; P 2.611 -2.531 -0.199; O 1.324 -1.909 0.260; O 2.478 -4.016 -0.661; O 3.677 -2.541 0.955; H 3.524 0.187 -0.454; H 5.012 -0.787 -0.611; H 4.431 0.192 -1.989; O 1.470 1.901 0.347; O 0.700 0.102 2.386; O -2.087 -0.693 1.022; O -1.567 1.814 -0.483; O -1.178 -1.556 -1.568; H -2.435 1.507 -0.791; H 1.660 2.446 -0.447; H -2.380 -0.430 1.920; H -1.552 -2.321 -1.086; H 0.656 1.021 2.738; H 3.721 -3.195 -2.830; H -2.328 -1.636 0.907; H 0.228 -0.470 3.035; H 2.041 -4.651 0.022; H 1.296 2.496 1.101; H 2.985 -1.108 -4.687; H -0.495 -1.923 -2.174; H -1.321 2.555 -1.092; H 3.575 -1.764 1.623; O -2.721 0.375 3.511; H -2.542 1.260 3.108; H -3.655 0.382 3.769; O 1.376 -5.515 1.117; H 0.777 -6.177 0.739; H 0.798 -4.885 1.609; O 3.339 -0.578 2.565; H 2.378 -0.330 2.514; H 3.495 -0.818 3.491; O 0.565 2.812 2.833; H -0.406 2.919 2.688; H 0.791 3.343 3.610; O -0.776 -1.512 4.061; H -0.534 -1.564 4.998; H -1.544 -0.898 4.012; O -2.061 2.671 2.136; H -2.660 3.433 2.146; H -1.946 2.431 1.185; O -2.178 -3.382 0.334; H -2.850 -4.069 0.451; H -1.472 -3.555 1.006; O -0.092 -3.403 2.085; H -0.350 -2.852 2.855; H 0.435 -2.804 1.506; O 1.810 2.796 -2.254; H 1.646 1.826 -2.326; H 0.922 3.199 -2.352; O 2.655 -4.152 -4.010; H 1.886 -3.611 -3.699; H 2.394 -5.083 -3.949; O 3.456 -2.215 -5.777; H 4.419 -2.205 -5.886; H 3.258 -3.051 -5.293; O -0.834 3.811 -2.203; H -1.348 3.816 -3.027; H -0.916 4.712 -1.851"}, {"species": "[Ca(C₂H₆O₇P₂)(H₂O)₅]", "spin": "singlet", "coordination_number": 7, "shape": "capped trigonal prismatic", "opposite_each_other": ["H₂O and phosphoryl O of C₂H₆O₇P₂"], "bonds_to_the_centre": [{"donor": "phosphoryl O of C₂H₆O₇P₂", "B3LYP-D4_lengths_Å": [2.303, 2.372], "ωB97M-V_bond_orders": [0.08, 0.07]}, {"donor": "H₂O", "B3LYP-D4_lengths_Å": [2.411, 2.441, 2.442, 2.471, 2.51], "ωB97M-V_bond_orders": [0.06, 0.06, 0.06, 0.06, 0.05]}], "ωB97M-V_charges_e": {"Ca": 1.75, "C₂H₆O₇P₂": -1.89, "H₂O, on average": 0.03}, "the_ligands'_movable_protons_are_on": {"phosphoryl O": 2, "alcohol O": 1}, "most_positive_proton": {"on": "O", "ωB97M-V_charge_e": 0.432, "B3LYP-D4_bond_length_Å": 0.973}, "ωB97M-V_levels_eV": {"highest filled": -9.408, "lowest empty": 0.457}, "ωB97M-V_dipole_D": 30.0, "ωB97M-V_SMD_solvation_energy_kJ_per_mol": -370.9, "B3LYP-D4_zero_point_energy_kJ_per_mol": 598.3, "symmetry_number": 1, "searched": {"relaxations by the learned potential": 308, "constitutions ranked by DFT": 32, "forms that DFT began to relax": 9}, "other_forms": [{"form": "[Ca(C₂H₆O₇P₂)(H₂O)₆]", "spin": "singlet", "shape": "dodecahedral", "donors": {"phosphoryl O of C₂H₆O₇P₂": 2, "H₂O": 6}, "the_ligands'_movable_protons_are_on": {"phosphoryl O": 2, "alcohol O": 1}, "free_energy_above_it_with_no_outer_waters_kJ_per_mol": {"ωB97M-V": 4.6, "PBE0-D3(BJ)": 7.0, "r²SCAN-D4": 3.7, "LC-ωPBE-D3(BJ)": 8.2}}, {"form": "[Ca(C₂H₆O₇P₂)(H₂O)₄]", "spin": "singlet", "shape": "octahedral", "donors": {"phosphoryl O of C₂H₆O₇P₂": 2, "H₂O": 4}, "the_ligands'_movable_protons_are_on": {"phosphoryl O": 2, "alcohol O": 1}, "free_energy_above_it_with_no_outer_waters_kJ_per_mol": {"ωB97M-V": 15.3, "PBE0-D3(BJ)": 11.9, "r²SCAN-D4": 17.8, "LC-ωPBE-D3(BJ)": 11.5}}], "B3LYP-D4_harmonic_wavenumbers_cm⁻¹": "21 37 57 69 80 82 100 111 114 116 120 134 139 155 163 164 167 172 182 187 191 200 207 218 221 228 233 245 250 264 271 277 282 289 290 301 311 343 363 371 381 396 398 417 447 447 470 493 505 517 536 620 658 663 749 789 821 841 932 984 1044 1058 1092 1113 1134 1146 1172 1215 1372 1389 1433 1445 1578 1578 1580 1598 1598 3044 3129 3146 3373 3452 3515 3748 3761 3769 3770 3773 3820 3837 3847 3849 3853", "B3LYP-D4_atoms_Å": "Ca 0.000 0.000 0.000; O 1.232 -0.201 1.935; P 1.091 -0.119 3.442; O 1.353 1.399 3.926; O 1.967 -1.016 4.258; C -0.711 -0.388 3.835; C -0.963 -0.249 5.336; O -1.075 -1.721 3.460; P -1.709 0.837 2.861; O -1.847 0.318 1.453; O -3.157 0.914 3.560; O -1.085 2.205 3.024; H -2.008 -0.505 5.564; H -0.305 -0.932 5.893; H -0.772 0.776 5.679; O -0.770 -2.287 0.689; O 1.074 1.121 -1.884; O -1.773 -0.154 -1.626; O 1.548 -1.572 -1.047; O 0.200 2.397 0.568; H 0.609 1.977 3.619; H -0.953 -1.860 2.496; H -3.719 0.137 3.396; H -1.647 -2.577 0.390; H -0.193 -3.056 0.559; H 0.948 2.060 -2.090; H 1.290 0.698 -2.728; H -1.651 -0.239 -2.584; H -2.643 -0.539 -1.440; H 1.777 -2.418 -0.634; H 2.367 -1.263 -1.465; H -0.253 2.537 1.432; H -0.144 3.083 -0.023", "forms_compared_with_outer_waters": {"about": "Each is from its own search, and as DFT left it. Their free energies are by ωB97M-V and the learned potential's vibrations, and are unsure by about 10 kJ/mol. ", "forms": [{"form": "[Ca(C₂H₆O₇P₂)(H₂O)₅]", "spin": "singlet", "shape": "capped trigonal prismatic", "donors": {"phosphoryl O of C₂H₆O₇P₂": 2, "H₂O": 5}, "the_ligands'_movable_protons_are_on": {"phosphoryl O": 2, "alcohol O": 1}, "free_energy_kJ_per_mol": 0}, {"form": "[Ca(C₂H₆O₇P₂)(H₂O)₆]", "spin": "singlet", "shape": "dodecahedral", "donors": {"phosphoryl O of C₂H₆O₇P₂": 2, "H₂O": 6}, "the_ligands'_movable_protons_are_on": {"phosphoryl O": 2, "alcohol O": 1}, "free_energy_kJ_per_mol": 14}]}, "its_clusters_with_outer_waters": [{"hydrogen_bonds_given_to_the_outer_waters": 8, "hydrogen_bonds_taken_from_them": 9, "ωB97M-V_charge_on_them_e": -0.03, "B3LYP-D4_bonds_to_the_centre_Å": {"phosphoryl O of C₂H₆O₇P₂": [2.31, 2.32], "H₂O": [2.413, 2.468, 2.476, 2.498, 2.536]}, "ωB97M-V_chemical_potential_less_that_with_no_outer_waters_kJ_per_mol": -29.1}], "the_first_cluster's_B3LYP-D4_atoms_Å": "Ca 0.000 0.000 0.000; O 1.187 -0.284 1.973; P 0.944 -0.343 3.460; O 1.226 1.086 4.143; O 1.756 -1.362 4.216; C -0.874 -0.610 3.748; C -1.198 -0.577 5.242; O -1.237 -1.906 3.261; P -1.810 0.715 2.840; O -1.824 0.363 1.369; O -3.315 0.670 3.378; O -1.196 2.049 3.203; H -2.254 -0.840 5.395; H -0.574 -1.306 5.778; H -1.020 0.418 5.669; O -0.586 -2.314 0.656; O 0.329 1.518 -1.917; O -1.836 -0.600 -1.584; O 1.654 -1.254 -1.230; O 0.412 2.361 0.828; H 0.518 1.728 3.895; H -0.959 -2.029 2.317; H -3.755 -0.185 3.082; H -1.423 -2.692 0.320; H 0.144 -2.959 0.510; H -0.303 2.265 -1.810; H 0.136 1.140 -2.788; H -1.364 -1.002 -2.357; H -2.338 0.154 -1.930; H 1.877 -2.090 -0.758; H 2.494 -0.731 -1.320; H 0.015 2.407 1.721; H -0.126 2.973 0.285; O 3.807 0.371 -1.319; H 3.899 0.812 -2.177; H 3.565 1.091 -0.682; O -2.276 4.268 1.918; H -1.985 4.143 0.996; H -1.854 3.521 2.406; O 2.984 -3.275 2.736; H 2.547 -2.566 3.275; H 3.910 -2.997 2.662; O -4.710 2.913 1.914; H -3.917 3.500 1.939; H -4.446 2.158 2.471; O 1.817 -3.538 0.306; H 2.020 -4.425 -0.026; H 2.274 -3.459 1.187; O 2.400 -1.058 6.853; H 2.147 -1.180 5.906; H 2.256 -1.926 7.258; O -1.476 3.430 -0.929; H -2.279 2.854 -0.798; H -1.762 4.186 -1.464; O -3.493 1.715 -0.350; H -4.077 2.177 0.291; H -2.933 1.158 0.241; O -3.299 -2.368 -0.068; H -3.840 -2.962 -0.608; H -2.917 -1.708 -0.694; O 3.148 2.274 0.541; H 3.475 3.156 0.306; H 2.175 2.384 0.663; O -4.008 -1.792 2.599; H -3.885 -1.908 1.629; H -3.145 -2.086 2.961; O -0.100 -1.765 -3.327; H 0.648 -1.606 -2.705; H 0.129 -1.280 -4.133"}], "run_times": ["a search by a learned potential (OrbMol-v2, with a cheap continuum), with single points and forces by B3LYP-D4 in C-PCM water in PySCF, 2 runs (39 to 40 atoms): 1,508 to 1,548 s each on 16 vCPUs (AMD EPYC).", "relaxation of the likeliest forms by B3LYP-D4 in C-PCM water, in PySCF, 3 runs (36 to 40 atoms): 476 to 2,080 s each on 16 vCPUs (AMD EPYC).", "a search by a learned potential (OrbMol-v2, with a cheap continuum), with single points by B3LYP-D4 in C-PCM water in PySCF (3 atoms): 18 s on 8 vCPUs (AMD EPYC).", "relaxation of the likeliest forms by B3LYP-D4 in C-PCM water, in PySCF (3 atoms): 17 s on 4 vCPUs (AMD EPYC).", "vibrations by B3LYP-D4 in C-PCM water, in PySCF (3 atoms): 5 s on 4 vCPUs (AMD EPYC).", "def2-TZVPD single points in PySCF, in four functionals in SMD water, and in ωB97M-V also in C-PCM and a vacuum (3 atoms): 11 s on 4 vCPUs (AMD EPYC).", "def2-TZVPD single points in PySCF, in four functionals in SMD water, and in ωB97M-V also in C-PCM and a vacuum, 5 runs (36 to 40 atoms): 867 to 1,155 s each on 16 vCPUs (AMD EPYC, Intel Xeon).", "def2-TZVPD single points in PySCF, in four functionals in SMD water, and in ωB97M-V also in C-PCM and a vacuum, 4 runs (30 to 34 atoms): 1,186 to 1,933 s each on 8 vCPUs (AMD EPYC, Intel Xeon).", "vibrations by B3LYP-D4 in C-PCM water, in PySCF, 10 runs (30 to 37 atoms): 744 to 2,087 s each on 32 vCPUs (AMD EPYC, Intel Xeon).", "a search for forms with more bound waters by a learned potential (OrbMol-v2, with a cheap continuum), with single points by B3LYP-D4 in C-PCM water in PySCF (40 atoms): 223 s on 16 vCPUs (AMD EPYC).", "a search of outer waters by a learned potential (OrbMol-v2, with a cheap continuum), 5 runs (69 to 76 atoms): 1,485 to 2,062 s each on 32 vCPUs (AMD EPYC).", "relaxation with outer waters by B3LYP-D4 in C-PCM water, in PySCF, 5 runs (69 to 76 atoms): 1,442 to 3,323 s each on 32 vCPUs (AMD EPYC, Intel Xeon).", "def2-TZVPD single points in PySCF, in three functionals in SMD water, 5 runs (69 to 76 atoms): 1,155 to 1,449 s each on 60 vCPUs (AMD EPYC, Intel Xeon).", "vibrations with outer waters by B3LYP-D4 in C-PCM water, in PySCF, 11 runs (69 to 70 atoms): 2,662 to 6,089 s each on 32 vCPUs (AMD EPYC, Intel Xeon).", "ωB97M-V/def2-QZVPPD single point in SMD water, in PySCF, 2 runs (33 to 34 atoms): 688 to 750 s each on 32 vCPUs (AMD EPYC, Intel Xeon).", "ωB97M-V/def2-QZVPPD single point in SMD water, in PySCF (3 atoms): 8 s on 4 vCPUs (AMD EPYC)."]}